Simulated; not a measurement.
{"material": "amorphous Al₄₉Si₃₄La₁₇ oxynitride with 8% N", "nominal_atomic_percent": {"Al": 18.8, "La": 6.52, "N": 4.93, "O": 56.69, "Si": 13.05}, "how_its_cells_were_made": "The learned potential PET-MAD-S 1.6 cooled 6 melts of about 100 atoms (starting temperature 3900 to 4400 K) at 85 to 96 K/ps, with its pressure corrected to DFT's, to 45% of their starting temperature, and then to 300 K in a few ps. VASP, in r²SCAN+rVV10 without spin, then relaxed each glass's atoms and volume at 0 K. Springs kept the hot anions from pairing. So fast a quench leaves more disorder than a real glass has, and the composition may really crystallise or unmix.", "cells": 6, "density": {"method": "The volume that VASP's r²SCAN+rVV10 gave after the learned potential's quench.", "known_error": "It was 4% from the measured density (root mean square) in 45 oxide glasses and dense films.", "g_per_cm3": 3.61}, "thermal_conductivity": {"method": "Calculated by the harmonic theory of Allen and Feldman, in r²SCAN+rVV10 without spin, by our plane-wave PAW DFT code. That relaxed each cell's atoms again at its volume, to 0.003 eV/Å, and found its force constants by perturbation theory, at 500 eV and Γ. They were interpolated to 4×4×4 wavevectors, with the long-ranged forces of the Born charges. A mode's diffusivity sums its couplings to the others by the heat flux, and we gave that sum's delta function a Gaussian's standard deviation of 1.4 to 1.5 meV, which is four spacings of the lower half of the modes. The modes have Bose–Einstein statistics, and the structure is frozen at every temperature. Anharmonicity, the long free paths of sound waves, any electrons' heat and a film's interfaces are left out.", "known_error": "It usually reads low, and it failed its check on films. For about 55 bulk oxide glasses at room temperature, it gave a median 0.8 of the measured value, and 0.65 to 1.1 for eight in ten. About a quarter of those were measured as diffusivities, which we multiplied by our own heat capacities. For 19 oxide and nitride films the median was 0.8 too, but that range was 0.5 to 1.6, and it predicted the changes between one laboratory's films no better than assuming none. In–Zn and In–Ga–Zn oxides read 0.45 to 0.75, and no oxide of Hf or Zr could be checked. Other temperatures are nearly unchecked, and the cold values can be much lower still, as Si₃N₄'s was at 100 K.", "numerical_tests": "In tests on three to fourteen oxide cells each, other k-points, a higher cutoff or HSE06 moved the value at 300 K by under 2%. Twice the atoms moved Al₂O₃'s by 2%, and SiO₂'s by −1 ± 8%. VASP's force constants, with our own sum, agreed within 3% in two cells.", "at_300_k_w_per_m_k": 0.924, "its_standard_error_over_the_cells": 0.02, "by_cell_at_300_k_w_per_m_k": {"1": 0.971, "2": 0.876, "3": 0.975, "4": 0.872, "5": 0.981, "6": 0.87}, "thermal_diffusivity_at_300_k_mm2_per_s": 0.435, "by_temperature_w_per_m_k": {"100 K": 0.404, "150 K": 0.597, "200 K": 0.741, "250 K": 0.846, "300 K": 0.924, "400 K": 1.03, "500 K": 1.09, "600 K": 1.12}}, "minimum_thermal_conductivity": {"method": "Cahill and Pohl's formula, for comparison, with the speeds of sound from Voigt's averages of VASP's r²SCAN+rVV10 elastic constants. For those a learned potential proposed how the ions follow a strain.", "known_error": "For about 75 oxides and nitrides, the value at 300 K was a median 1.0 times the measured one, and 0.7 to 1.6 for eight in ten. Such cells' Young's moduli average about a fifth under the measured ones, so the speeds are probably a tenth low.", "longitudinal_and_transverse_speeds_km_per_s": [6.22, 3.33], "at_300_k_w_per_m_k": 1.1, "at_high_temperature_w_per_m_k": 1.3}, "thermodynamics": {"method": "Our harmonic sums over the same r²SCAN+rVV10 modes of our DFT code, at constant volume.", "known_error": "They weren't checked against measurements. They leave out anharmonicity, expansion, the glass transition and the configurational entropy.", "heat_capacity_j_per_g_k": {"100 K": 0.207, "150 K": 0.33, "200 K": 0.434, "250 K": 0.52, "300 K": 0.589, "400 K": 0.687, "500 K": 0.749, "600 K": 0.789}, "vibrational_entropy_at_300_k_j_per_k_and_mole_of_atoms": 15.3, "zero_point_energy_mev_per_atom": 90.2}, "vibrations": {"method": "Our sums over the same harmonic r²SCAN+rVV10 modes and Allen–Feldman diffusivities of our DFT code, with the cells pooled. A participation ratio is 1 where all atoms share a mode's energy equally.", "known_error": "They weren't checked against measurements. In four cells of various glasses, VASP's wavenumbers agreed within about 5 cm⁻¹ (root mean square). So small a cell describes the lowest band poorly, and overstates a localised mode's participation ratio.", "columns": ["per cent of the modes", "their mean diffusivity in mm²/s", "per cent of the conductivity at 300 K", "their mean participation ratio at Γ", "per cent of the infrared intensity at Γ, by the Born charges of every cell"], "by_wavenumber_per_cm": {"0 to 100": [5.9, 0.674, 13.8, 0.14, 1.0], "100 to 200": [13.0, 0.527, 23.2, 0.39, 3.6], "200 to 300": [13.9, 0.484, 21.1, 0.47, 4.7], "300 to 400": [13.4, 0.456, 17.2, 0.45, 7.6], "400 to 500": [11.5, 0.386, 10.8, 0.43, 10.5], "500 to 600": [9.3, 0.323, 6.1, 0.38, 9.4], "600 to 700": [8.0, 0.257, 3.5, 0.31, 10.0], "700 to 800": [7.0, 0.201, 1.9, 0.22, 13.2], "800 to 900": [5.9, 0.154, 0.9, 0.14, 13.8], "900 to 1000": [6.5, 0.177, 0.9, 0.15, 14.0], "1000 to 1100": [4.4, 0.193, 0.5, 0.11, 9.0], "1100 to 1200": [1.3, 0.09, 0.1, 0.04, 3.2], "1200 to 1300": [0.1, 0.072, 0.0, 0.02, 0.2]}}, "dielectric_response": {"method": "Perturbation theory in r²SCAN+rVV10 by our DFT code, on a shifted 2×2×2 mesh, with the ions' part from the harmonic modes at Γ. One soft mode can dominate that part in a cell, so these are medians over every cell.", "known_error": "These weren't themselves checked against measurements. In 356 oxide cells both constants were a median 2% above those of a method in VASP, whose static constant erred by about 25% against measured oxides. That one was 1.6 to 1.8 times too high for five of nine films with much La or Zr, and only 0.4 to 0.6 of the four highest measured constants, those of Nb₂O₅, SrTa₂O₆, LaLuO₃ and a bismuth borate.", "electronic_dielectric_constant": 2.99, "static_dielectric_constant": 10.1, "mean_born_charges_e": {"Al": 2.75, "La": 3.93, "N": -2.17, "O": -1.9, "Si": 3.14}}, "run_times": ["r²SCAN+rVV10 relaxation, perturbation theory with a field and Allen–Feldman sums in our DFT code, 6 runs (99 to 104 atoms): 386 to 446 s each on 16 vCPUs (AMD EPYC)."]}